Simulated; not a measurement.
{"formula": "Sr2CaMoO6", "space_group": "Pmmn", "property": "Bader charges", "method": {"name": "r²SCAN, with Bader's analysis of the density", "program": "our DFT code", "known_error": "In our tests on over 100 crystals, our DFT code's and VASP's mean charges of an element differed by 0.01 e in the median, and by about 0.3 e at most, in perchlorates, where our DFT code's match a calculation with all the electrons."}, "notes": ["Sites are numbered by element in the order of the structure's list, and are given only where an element's atoms differ by 0.05 e or more.", "A Bader charge is not an oxidation state: in a salt it's usually smaller, and in an alloy it also counts how the atoms share the space.", "Our own script averages the atoms' charges, and gives any maximum of the density on a bond between two like atoms of a non-metal or metalloid to those atoms.", "The remaining notes are on the crystal's structure and ground state.", "A real form can lie above another if it is made at high pressure or temperature. DFT can also misrank two forms, as r²SCAN puts rutile above anatase, and hcp Co above bcc.", "The gap in r²SCAN is typically 20 to 30% too narrow, by our tests."], "values": {"mean_charges_e": {"Sr": 1.65, "Ca": 1.56, "Mo": 2.9, "O": -1.29}, "charges_of_unlike_sites_e": {"O1": -1.29, "O2": -1.25, "O3": -1.34}, "mean_basin_volumes_Å3": {"Sr": 17.8, "Ca": 10.6, "Mo": 8.2, "O": 14.6}}, "structure": {"origin_choice": 2, "cell": {"a": 5.759, "b": 8.22, "c": 6.008}, "sites": [["Sr", "4e", 0.25, 0.0132, 0.2032], ["Ca", "2a", 0.25, 0.25, 0.7278], ["Mo", "2b", 0.25, 0.75, 0.7586], ["O", "4e", 0.25, 0.5188, 0.7787], ["O", "4f", 0.5058, 0.25, 0.4444], ["O", "4f", 0.5202, 0.25, 0.9977]], "relaxed_in": "r²SCAN", "starting_structure": "a calculated one from the Materials Project"}, "ground_state": {"method": "r²SCAN", "program": "our DFT code", "energy_above_hull_meV_per_atom": 63, "magnetic_order": "none"}, "notes_on_the_results": {"notes": ["The remaining notes are on the crystal's structure and ground state.", "The crystal's relaxation began in space group Pmm2 with 20 atoms in the primitive cell, and ended within 0.03 Å of the higher symmetry of space group Pmmn.", "The crystal lies 63 meV per atom above another structure of this formula, a measured one (COD 1536764) in space group P2_1/c."]}, "run_times": {"this_property": ["Our DFT code, r²SCAN single point with Bader charges (20 atoms, 144 k-points): 38 s on 4 vCPUs (AMD EPYC)."]}}